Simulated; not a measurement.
{"formula": "Sr(SCN)2", "space_group": "C2/c", "property": "point defect", "of": {"defect": "La on Sr's site"}, "method": {"name": "r²SCAN supercell at one k-point, searched from several starting structures in PBEsol, corrected for its size, and set against HSE06's band edges", "program": "VASP 6.6.1, with our DFT code for the band edges and the permittivity, and pydefect 0.10.1 for the correction"}, "notes": ["Charges from +1 to −3 were calculated, in a supercell of 56 atoms whose images lie 10.5 Å apart. There, at one mean-value k-point, away from Γ, VASP relaxed 19 defect structures with PBEsol, and then, with r²SCAN, the best at each charge that the defect held. A relaxation stops, often at its first step in the second functional, once it is predicted to gain under 4 meV more in the first or 8 meV in the second, and that gain is counted. One that runs out of steps may have up to 50 meV left. The size correction (after Kumagai and Oba) uses a static permittivity of 5.4 to 6.9 by axis.", "Each charge's spin was chosen at a k-point that splits degenerate levels, and in PBEsol unless another came close there, so a higher one may be the true one. Only the nearest neighbours are listed, so longer bonds may be left out.", "The remaining notes are on the crystal's structure and ground state.", "The gap in r²SCAN is typically 20 to 30% too narrow, by our tests."], "caution": "Some of these results are doubtful; see the notes after them.", "values": {"stable_charges": null, "transition_levels": null, "formation_energy_with_fermi_level_at_valence_band_top_eV": null, "formation_energy_with_fermi_level_in_mid_gap_eV": null}, "structure": {"cell": {"a": 10.012, "b": 6.613, "c": 8.127, "beta": 90.42}, "sites": [["Sr", "4e", 0, 0.095, 0.25], ["C", "8f", 0.1182, 0.3594, 0.8957], ["N", "8f", 0.0592, 0.2187, 0.9467], ["S", "8f", 0.2012, 0.4502, 0.3228]], "relaxed_in": "r²SCAN", "starting_structure": "a measured one from the Crystallography Open Database"}, "ground_state": {"method": "r²SCAN", "program": "our DFT code", "energy_above_hull_meV_per_atom": 144, "magnetic_order": "none"}, "notes_on_the_results": {"notes": ["The band edges are HSE06's, by our DFT code, 5.0 eV apart. Aligned by the mean electrostatic potential, HSE06's valence-band top lies 0.41 eV below r²SCAN's, and its conduction-band bottom 0.35 eV above r²SCAN's, whose gap is 4.25 eV with the supercell's settings. Unless it is said below, a deep level stays put while those edges move, so its depth changes by that edge's shift.", "The defect's levels aren't settled, since at a charge of −3 the whole cell rearranged. Started from the same rearrangement, the perfect supercell gains nothing that matters in PBEsol, so the rearrangement is the defect's own, and reaches too far for this cell.", "The study goes on without counting those runs of the defect, so none of the numbers below is settled. That leaves no calculated state at a charge of −3, though one there may be stable. It may lie far lower, so any formation energy below may be far too high, and any charge beyond those that were calculated is a guess. As the Fermi level rises through the gap, the defect's charge goes from +1 to 0, then −1. (+1/0) lies 3.75 eV above the valence-band top and 1.26 eV below the conduction-band bottom. (0/−1) lies 4.64 eV above the valence-band top and 0.37 eV below the conduction-band bottom. A missing state could only deepen the donor level.", "At a charge of +1, it has 4 N at 2.57 to 2.60 Å and 4 S at 3.06 to 3.14 Å, where Sr had 4 N at 2.68 Å and 4 S at 3.15 to 3.20 Å. At a charge of 0, with one unpaired electron and 42% of the atoms' spin on one La, it has 4 N at 2.57 to 2.61 Å and 4 S at 3.11 to 3.15 Å, where Sr had 4 N at 2.68 Å and 4 S at 3.15 to 3.20 Å. At a charge of −1, it has 4 N at 2.49 to 2.61 Å and 4 S at 3.10 to 3.17 Å, where Sr had 4 N at 2.68 Å and 4 S at 3.15 to 3.20 Å.", "Formation energy, not settled: 1.37 eV with the Fermi level in mid-gap (−1.13 eV at the valence-band top and 2.25 eV at the conduction-band bottom), with chemical potentials, counted from the elements at 0 K, of −6.45 eV for La and −4.93 eV for Sr, in equilibrium with elemental S, solid SrS from the Materials Project and solid LaS₂ from the Materials Project. By these energies the crystal can't form from N₂ at 1000 K and 1 bar (−1.03 eV for N), so, of the growths that its competing phases allow, the one that needs the least of that gas is taken, whether or not it is the best. Where the energy is below zero, the defect would form until it had moved the Fermi level. These energies put the crystal 140 meV per atom above its competing phases of other formulas, so it is taken as level with them, which narrows the chemical potentials' range or fixes them.", "At a charge of 0 the defect can capture a hole from the valence-band top, which frees 3.75 eV. Its luminescence isn't settled, since its levels aren't, so these numbers are only for information. The atoms then move, by 1.9 amu^½ Å in mass-weighted distance, and give 0.32 eV to phonons, so the emission peaks at 3.43 eV. Of that relaxation, 0.24 eV is the correction for the cell's size, mostly for the ions' polarisation beyond it. The motion and its forces are only those within the cell. They relax too little within the cell for the phonons' energy to be told from noise, but by a classical estimate the band is 0.30 eV wide at half its height at 300 K. As it came, that energy is 70 meV, for a Huang–Rhys factor of 4.6, which is only for information. The two states' parabolas cross 9.2 eV up, which is the classical barrier to capture without light. Any error in HSE06's gap passes into these energies.", "At a charge of −3 at least one starting structure didn't settle, or rearranged the whole cell, and is left out. Where La has a partly filled d or f shell, its levels are less sure, since r²SCAN misplaces such a shell. The spin isn't settled, since with two unpaired electrons the charge of −1 lies only about 0.04 eV higher than with none.", "These further numbers aren't settled. A state at a charge of −3 isn't counted, since the whole cell rearranged. If it is counted, then by r²SCAN's own states, at +1, 0, −1, −2 and −3, (0/−3) lies 0.75 eV below the conduction-band bottom."], "on_the_method": {"known_error": "Twenty donors' levels were 0.15 eV from measured ones on average, but the seven deeper than 0.1 eV were 0.4 off and the worst 1.4; formation energies were 0.5 eV off for Schottky and Frenkel pairs, nearly all in halides, and a like calculation of neutral oxygen vacancies was 0.8 eV off."}}, "run_times": {"this_property": ["Our DFT code, r²SCAN single point (14 atoms, 45 k-points): 9 s on 4 vCPUs (AMD EPYC).", "Our DFT code, HSE06 single point with band energies (14 atoms, 24 k-points, bands at 8 k-points): 95 s on 16 vCPUs (AMD EPYC).", "Our DFT code, r²SCAN single point with band energies (14 atoms, 75 k-points, bands at 4 k-points): 10 s on 4 vCPUs (AMD EPYC).", "Our DFT code, r²SCAN DFPT Γ-point phonons, permittivity and Born charges with their ground state (14 atoms, 45 k-points, further k-points of its own for the field's response): 19 s on 16 vCPUs (AMD EPYC).", "pydefect, finite-size charge corrections, 25 runs: 1 to 3 s each on 4 vCPUs, summing to 51 s.", "Its runs, timed or not, include those on the perfect crystal, and any on an element, but not those behind its hull of competing phases."]}}